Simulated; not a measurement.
{"fragment": "Ir(cyclo[C(CHCH3)CHCHCHCH])(chd)", "formula": "IrC13H16", "abbreviations": {"chd": "1,3-cyclohexadiene, C6H8"}, "face": "Ir(111)", "about": "Part of a network of reactions for the thermal atomic layer deposition of Ir on itself. The slab was cut from the crystal at rev-vdW-DF2's lattice (a = 3.859 Å), and is 11.1 Å thick, with its lowest 67% of atoms held. In rev-vdW-DF2's tests of this slab with Cl, CO and an adatom, a finer k-mesh than the energies' moved an energy of adsorption by up to 0.02 eV (1.0%), a wider cell (where the site was the same) by 0.05 eV (2.3%), and more held layers by 0.06 eV (2.9%), where the percentages are of those energies' mean size.", "method": "Plane-wave PAW DFT. rev-vdW-DF2 made the structures and vibrations, from starts that learned potentials proposed, and r²SCAN+rVV10, optB88-vdW and RPBE are single points on those structures. optB88-vdW is close kin to rev-vdW-DF2, so their agreement shows little, and RPBE has no dispersion, so it binds large fragments too weakly. A star marks what is adsorbed. Each fragment is alone in its cell on a clean face, where a film that grows is crowded and rough. Energies are electronic, with no zero-point energy unless they say so. The slab is Ir150, with its lowest 100 atoms held, in a cell of 1.61 nm² by 30 Å, with a dipole correction. Its k-mesh is 2×2 shifted for structures and 3×3 shifted for energies, which are extrapolated from a Gaussian smearing of 0.2 eV. Each energy had a search for lower electronic states. rev-vdW-DF2's also tested for a magnet, and the other methods have spin only where it found one. Free molecules and solids were relaxed in rev-vdW-DF2 too, in cells and meshes of their own, and each method has one cutoff for them and the slab. Atoms count as bonded within 1.22 times the sum of their covalent radii plus 0.1 Å, and hollows of different stacking aren't told apart. Wavenumbers are with the slab held still, so by the reduced mass the stretch of a bond to one of its atoms is too low, by up to about half where that atom is much the lighter.", "search": "The learned potential PET-MAD relaxed 112 starts, which were made by docking it at random sites. It then tried 96 changes to the lowest. Another learned potential relaxed 144 more starts. DFT relaxed 2 of the proposed structures.", "known_errors": ["Against 9 binding energies of H, O and small molecules on Ru, Rh and Ir, derived from measurements, the mean absolute error was 0.33 eV (29% of the mean size) in rev-vdW-DF2, 0.49 (43%) in r²SCAN+rVV10, 0.33 (29%) in optB88-vdW and 0.29 (25%) in RPBE. In rev-vdW-DF2, all of them were too strong. RPBE's error is mostly that of NH₃ and two alkanes, which it binds too weakly or not at all. In rev-vdW-DF2, 7 differences between them of over 0.2 eV (0.61 on average) were 25% off, and 100% had the right sign. So rev-vdW-DF2 missed our pass mark (0.2 eV and 25%, with differences under 50% off and 85% right in sign). Trends between faces are barely tested. No measured case had a halogen, a precursor or a large ligand, or was on Mo or a compound.", "In all 26 whole reactions that were checked against tabulated enthalpies (of metal halides, carbonyls and RuO₄), all four methods put the way from the gaseous precursor to the film too far uphill, by a mean 1.6 to 1.9 eV a molecule (47% to 57% of the mean size). Their spread doesn't show this error, and how it's shared among the steps is unknown.", "A random 75 early fragments were searched again, about three times as hard and from another seed. In rev-vdW-DF2 that found a state over 0.1 eV lower (3% of a mean formation energy) in 6 of them, by at most 0.8 eV. The larger ones among them had had about 50 to 65 starts on PET-MAD, where later ones have 112."], "first_starts_that_became_something_else_on_PET-MAD": {"Ir(cyclo[C(CHCH3)CHCHCHCH])(cyclo[CCHCH2CH2CHCH])* + H*": 11, "Ir(cyclo[C(CHCH3)CCHCHCH])(chd)* + H*": 2, "IrH(cyclo[C(CHCH3)CHCHCHCH])(cyclo[CCH2CH2CHCHCH])*": 1, "IrH(cyclo[C(CHCH3)CHCCHCH])(cyclo[CCH2CH2CHCHCH])* + H*": 1, "others": 2}, "formation_energy_eV": {"reaction": "Ir(solid) + 13 CH4(g) → Ir(cyclo[C(CHCH3)CHCHCHCH])(chd)* + 18 H2(g)", "rev-vdW-DF2": 10.42, "r²SCAN+rVV10": 11.47, "optB88-vdW": 10.5, "RPBE": 15.38, "range": "4.96 eV, 42% of their mean size (1.05 eV without RPBE)", "signs": "agree"}, "in_rev-vdW-DF2": {"bonded": "Ir to 3 Ir; C to 1 Ir (×6)", "bonds_to_the_slab_Å": {"Ir1–Ir(s)": [2.46, 2.62, 2.8], "C6–Ir(s)": [2.15], "C8–Ir(s)": [2.48], "C9–Ir(s)": [2.17], "C13–Ir(s)": [2.18], "C15–Ir(s)": [2.1], "C21–Ir(s)": [2.19]}, "own_bonds_Å": {"C2–C6": 1.52, "C6–C8": 1.47, "C8–C9": 1.45, "Ir1–C11": 2.09, "C9–C11": 1.53, "C11–C13": 1.5, "C8–C15": 1.48, "C13–C15": 1.51, "Ir1–C17": 2.12, "Ir1–C19": 2.19, "C17–C19": 1.44, "C19–C21": 1.49, "C21–C23": 1.52, "C23–C26": 1.52, "Ir1–C29": 2.27, "C17–C29": 1.43, "C26–C29": 1.5}, "bader_charge_e": -0.07, "bader_charges_e": {"Ir1": 0.3, "C2": 0.03, "C6": -0.06, "C8": -0.07, "C9": -0.09, "C11": -0.08, "C13": -0.08, "C15": -0.1, "C17": -0.11, "C19": -0.09, "C21": -0.07, "C23": 0.05, "C26": 0.03, "C29": -0.06}, "work_function_eV": {"clean": 5.75, "with_it": 4.34}, "d_band_centre_of_the_bonded_atoms_when_clean_eV": -2.13, "largest_move_of_a_slab_atom_Å": 0.24, "wavenumbers_cm-1": "62 79 97 100 132 149 158 179 183 229 233 266 284 286 323 329 358 406 427 457 472 516 522 539 579 604 644 659 711 745 804 822 830 850 858 866 894 896 909 917 918 937 942 953 969 978 1009 1018 1019 1040 1045 1059 1098 1105 1112 1128 1173 1177 1198 1233 1234 1244 1285 1298 1318 1327 1345 1346 1362 1379 1400 1412 1416 1421 2533 2860 2870 2890 2904 2929 2940 2943 2967 2998 3016 3028 3044 3050 3057 3066", "poses_and_their_eV_above_it_on_the_structures_mesh": [["Ir to 3 Ir; C to 1 Ir (×6)", 0.0], ["Ir to 3 Ir; C to 1 Ir (×4)", 0.06]], "structure_Å": "Ir1 0.00 0.00 2.04; C2 2.99 -5.90 3.03; H3 3.98 -5.58 2.65; H4 2.96 -6.99 2.98; H5 2.92 -5.59 4.09; C6 1.85 -5.31 2.23; H7 0.88 -5.72 2.56; C8 1.79 -3.84 2.15; C9 0.59 -3.03 2.29; H10 -0.31 -3.48 2.71; C11 1.04 -1.65 2.78; H12 1.01 -1.61 3.89; C13 2.44 -1.55 2.22; H14 3.11 -0.83 2.71; C15 2.97 -2.95 2.08; H16 3.86 -3.23 2.65; C17 -0.77 0.55 3.93; H18 0.01 0.54 4.70; C19 -0.98 1.67 3.06; H20 -0.32 2.54 3.14; C21 -2.30 1.87 2.40; H22 -2.57 2.93 2.43; C23 -3.37 1.01 3.07; H24 -3.51 1.40 4.10; H25 -4.35 1.12 2.56; C26 -2.97 -0.45 3.15; H27 -3.13 -0.95 2.15; H28 -3.63 -1.02 3.83; C29 -1.54 -0.60 3.59; H30 -1.28 -1.55 4.07; Ir(s) -0.92 -0.96 -0.04; Ir(s) 1.96 -0.83 0.22; Ir(s) 0.60 1.57 0.02; Ir(s) 1.92 -5.63 0.11; Ir(s) 0.50 -3.22 0.12; Ir(s) 3.33 -3.21 0.03; Ir(s) -2.16 1.54 0.23"}, "notes_on_the_results": {"doubts": ["It has a ring that lies on the slab, and holds its Ir by only one carbon, so it's well on the way to splitting."]}, "run_times": ["a search for a fragment's poses with the learned potential PET-MAD (180 atoms): 2,316 s on 16 vCPUs (AMD EPYC).", "relaxations with a learned potential, and not DFT (180 atoms): 51 s on one shared H100.", "rev-vdW-DF2 relaxation of a slab, 3 runs (150 to 180 atoms): 177 to 948 s each on 16 vCPUs (AMD EPYC).", "a run of the DFT code that needed more memory, 3 runs (150 to 180 atoms): 260 to 420 s each on 16 vCPUs (AMD EPYC).", "rev-vdW-DF2 single point on a slab, with a search for lower electronic states, 3 runs (150 to 180 atoms): 807 to 1,528 s each on 32 vCPUs (AMD EPYC).", "r²SCAN+rVV10 single point on a slab, with a search for lower electronic states, 2 runs (150 to 180 atoms): 475 to 1,093 s each on 16 vCPUs (AMD EPYC).", "optB88-vdW single point on a slab, with a search for lower electronic states, 2 runs (150 to 180 atoms): 189 to 396 s each on 16 vCPUs (AMD EPYC).", "RPBE single point on a slab, with a search for lower electronic states, 2 runs (150 to 180 atoms): 123 to 271 s each on 16 vCPUs (AMD EPYC).", "rev-vdW-DF2 single point on a slab, with a search for lower electronic states (150 atoms): 111 s on 16 vCPUs (AMD EPYC).", "rev-vdW-DF2 force constants of an adsorbate by finite differences in the DFT code, 5 runs (180 atoms): 2,631 to 3,832 s each on 16 vCPUs (AMD EPYC, Intel Xeon)."]}